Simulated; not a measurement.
{"formula": "Zn2MoO4(TeO3)", "space_group": "P2_1", "property": "the gap in a hybrid whose exact exchange follows the crystal's screening at every distance", "method": {"name": "a range-separated dielectric-dependent hybrid, starting from the crystal as relaxed in r²SCAN", "program": "dft", "run_in": "DD-RSH-CAM with spin–orbit coupling", "in_general": "DD-RSH-CAM (Chen et al., 2018, Phys. Rev. Materials 2, 073803) has full exact exchange at short range, and at long range a share 1/ε∞, by r²SCAN. Elements beyond Ni bring spin–orbit coupling, except beside some lanthanides. Zero-point motion is omitted. On 37 semiconductors without O or Cu, at measured cells, its mean error was 0.16 eV, and plain HSE06's 0.22. Many oxides' gaps are 0.5 to 1 eV too wide. The DFT code gives the permittivity, the screening and the levels. Our own scripts fit the range, and find the band edges, taking levels between the k-mesh's points from a like hybrid of shorter range.", "caveats": ["Where a band edge is made of d levels whose shell isn't full, DD-RSH-CAM's gap can be far too wide: by 1 to 3 eV in the monoxides from MnO to NiO (Liu et al., 2020, J. Phys.: Condens. Matter 32, 015502). In our tests it is 0.7 eV too wide in TiO₂, whose shell is empty, and in LiCoO₂, whose cobalt has no moment, it is 6.5 eV where HSE06 gives 4.2."]}, "notes": ["The DFT code calculated the crystal as relaxed in r²SCAN, with no atom moved, and made its orbitals self-consistent in the dielectric-dependent hybrid DD-RSH-CAM. Here its share of exact exchange falls from 100% at short range to 26.2% at long range, and the rest is PBE's. The share is half way down when two electrons are 0.36 Å apart.", "Where a band edge is made of d levels whose shell isn't full, DD-RSH-CAM's gap can be far too wide: by 1 to 3 eV in the monoxides from MnO to NiO (Liu et al., 2020, J. Phys.: Condens. Matter 32, 015502). In our tests it is 0.7 eV too wide in TiO₂, whose shell is empty, and in LiCoO₂, whose cobalt has no moment, it is 6.5 eV where HSE06 gives 4.2."], "values": {"band_gap_by_DD-RSH-CAM_in_eV": 6.16, "excess_of_the_least_direct_gap_over_the_band_gap_by_DD-RSH-CAM_in_eV": 0, "electronic_permittivity_by_r²SCAN": 3.82, "inverse_range_of_the_screening_in_Å⁻¹": 1.34}, "structure": {"cell": {"a": 5.163, "b": 8.43, "c": 7.267, "beta": 99.53}, "sites": [["Zn", "2a", 0.0233, 0, 0.2616], ["Zn", "2a", 0.4476, 0.176, 0.9859], ["Mo", "2a", 0.4227, 0.67, 0.4832], ["Te", "2a", 0.0141, 0.8886, 0.8574], ["O", "2a", 0.1882, 0.346, 0.954], ["O", "2a", 0.2057, 0.6972, 0.8689], ["O", "2a", 0.2212, 0.5204, 0.5522], ["O", "2a", 0.2454, 0.8484, 0.4473], ["O", "2a", 0.2522, 0.9891, 0.0487], ["O", "2a", 0.2872, 0.1935, 0.3453], ["O", "2a", 0.4966, 0.1096, 0.7337]], "relaxed_in": "r²SCAN", "starting_structure": "a measured one from the Crystallography Open Database"}, "notes_on_the_results": {"notes": ["The share at long range is the inverse of the electronic permittivity, which by perturbation theory in r²SCAN is 3.82, the mean of the principal values 3.72, 3.74 and 4.01.", "The inverse range, μ = 1.34 Å⁻¹, is fitted to the screening, as calculated at 1306 wavevectors in the random-phase approximation on r²SCAN's bands.", "Band gap in DD-RSH-CAM, with spin–orbit coupling: 6.16 eV, direct, at Γ. Without the coupling the band gap is 6.17 eV. The change that the coupling makes was found on a coarser k-mesh."]}, "run_times": {"this_calculation": ["r²SCAN DFPT permittivity and Born charges with their ground state (22 atoms, 36 k-points, further k-points of its own for the field's response): 42 s on 16 vCPUs (Intel Xeon).", "RPA@r²SCAN dielectric matrix at one q-point with its ground state (22 atoms, 2 k-points, 1,301 empty bands, 150 eV screening cutoff): 55 s on 16 vCPUs (Intel Xeon).", "DD-RSH-CAM single point, 2 runs (22 atoms): 50 s (12 k-points) and 2.1 min (20 k-points) on 16 vCPUs (Intel Xeon).", "DD-RSH-CAM's screened stand-in single point with band energies, 2 runs (22 atoms, bands at 7 k-points): 1.9 min (20 k-points) and 3.3 min (12 k-points) on 16 vCPUs.", "r²SCAN+SOC single point with band energies (22 atoms, 20 k-points, with a search for the band edges over many further k-points): 56 s on 16 vCPUs (AMD EPYC).", "DD-RSH-CAM+SOC single point (22 atoms, 12 k-points): 13 min on 16 vCPUs (Intel Xeon).", "DD-RSH-CAM's screened stand-in+SOC single point with band energies (22 atoms, 12 k-points, bands at 2 k-points): 7.1 min on 32 vCPUs (AMD EPYC).", "Together these used 10 vCPU-hours."]}}